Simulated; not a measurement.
{"material": "amorphous SiO₂/largely crystalline HfO₂ with an oxide layer of Y, at 10.9×10¹⁴ cations/cm²", "family": "thinner and thicker dipole layers between amorphous silica and largely crystalline hafnia", "design": {"dopant": "Y", "codopant": null, "share": 50, "cations": 12}, "added_cations_1e14_per_cm2": {"Y": 10.88}, "method": "Learned potentials made this structure. NEP89 quenched the two films, and PET-MAD relaxed them, and then, with every mass set to 25 u, melted the middle of the stack at 5000 K, held it at 3200 K for 4.5 ps, cooled it to 1400 K in 9 ps and then to 100 K, and relaxed it. r²SCAN at 500 eV (PAW, Γ point, dipole correction) then relaxed it for up to 12 steps, towards 0.12 eV/Å. Atoms tagged 0 stayed where the potentials put them, and those tagged 2 moved as one body. The undoped stacks' and crystalline oxides' values were calculated beforehand in the DFT code, with the same PAW files. A threshold shift is the vacuum step of a blank, which is the same stack with a layer of HfO₂, less this stack's. The blank's layer has as many cations as this one. What HSE06 adds to the blank is taken from a blank with eight. No cell was tested for whether bonds still join the silica to the hafnia.", "check_against_measurements": "At this dose the method failed its check. With La, Al and Y, mean shifts from the blank were 0.37 V off, where predicting no shift gives 0.29, though the three came out in the measured order. From the stack with no layer, which wasn't the check's zero, they were 0.20 V off. The measured values were interpolated or scaled from other doses, and the other elements and quantities are unchecked at this one. Measured with Y alone, in other stacks: −0.14 V for 0.1 nm of its oxide, and −0.22 V for 0.7 nm (Zheng et al., IEEE Transactions on Electron Devices, 2022).", "limits": "There is no silicon channel, gate metal or fixed charge, and the layer was put at the interface by hand. The potentials have no explicit long-range electrostatics. PET-MAD's energies favour large dipoles more than r²SCAN's do, so it probably exaggerates differences between layers. The slab's free faces can set its gap. The melt's height is fixed by an assumed volume for each oxide, which the added thickness mostly repeats.", "note": "This is one small glass. Its step scatters from glass to glass by 0.6 to 1.2 V, depending on the layer, so only the mean of many is a prediction. A state's shares are as the DFT code divides it among the atoms, and another division would give other shares.", "zero_of_the_shifts": "The blank only adds HfO₂ to HfO₂, which should shift nothing, yet its vacuum step lies 0.41 ± 0.05 V from that of the stack with no layer, for an unknown cause. So the zero of these shifts is unsure by about that much, and those from the blank were mostly more negative than the measured ones.", "threshold_shift_of_all_cells_V": {"mean": -0.667, "standard_error": 0.079, "cells": 128, "mean_from_the_stack_with_no_layer": -0.257}, "r2SCAN": {"vacuum_step_hafnia_less_silica_eV": -0.17, "slab_gap_eV": 3.771, "highest_filled_state_shares": {"O": 0.95, "Si": 0.0, "Hf": 0.04, "Y": 0.0}, "lowest_empty_state_shares": {"O": 0.6, "Si": 0.27, "Hf": 0.0, "Y": 0.13}, "threshold_shift_V": -1.855, "largest_force_left_eV_per_angstrom": 0.1, "dopants": {"Y": {"effective_coordination_number": 5.45, "oxygen_bond_angstrom": 2.287, "share_of_its_oxygens_on_Si": 0.43, "share_of_its_oxygens_on_Hf": 0.64}}, "Si_O_Si_bridges": 40, "oxygens_on_one_Si": 16, "O_O_bonds": 0}, "structure_from_the_learned_potentials": {"cell_angstrom": [10.5, 10.5, 31.0], "elements": "O Si Si Si O O O Si O O O O O O O Si O O Si Si O O Si O O Si O O Si O Si O Si O Si O O O Si O O O O O Si Si O O O Si O O O O Si O O Si O O O O O Si O Si O Si Si Si O O O O O Hf O Hf O O Hf Hf Hf Hf Hf O O O Hf O O O O Hf O Hf O O O O O O O O O O O O O Hf O Hf Hf O Hf Hf O O O O Hf Hf O O O Hf O O Hf O Hf Hf Hf O O O Hf O O O O Hf O O O Y O O Y O O Y Y O Y O Y Y O O Y O Y Y O O Y O O O O O O Y", "tags": "111010100110101011000100100011101000011111101111011010101000010100111010111121111111212121222221221212221222122122211111211122211122221122122121111111111111111111111111111111", "positions_angstrom": [[2.699, 9.86, 15.99], [7.052, 8.814, 10.616], [2.342, 7.643, 11.654], [6.634, 8.382, 7.646], [6.852, 0.342, 13.789], [3.826, 2.789, 8.961], [8.56, 9.408, 10.701], [9.465, 2.589, 8.414], [0.504, 2.255, 7.95], [7.287, 7.728, 15.643], [1.818, 7.445, 13.189], [0.215, 10.23, 7.908], [6.869, 7.215, 11.044], [9.564, 5.928, 6.227], [6.093, 9.623, 11.615], [0.152, 10.073, 6.272], [0.313, 3.897, 13.843], [7.618, 4.721, 11.27], [8.408, 1.641, 5.977], [4.251, 2.934, 7.422], [5.741, 6.997, 7.648], [4.641, 1.084, 15.498], [5.97, 5.375, 7.569], [7.142, 5.053, 6.505], [3.416, 1.077, 17.932], [5.689, 0.572, 6.239], [8.088, 7.968, 7.103], [10.138, 7.206, 8.537], [2.605, 0.351, 11.298], [3.981, 3.68, 11.506], [6.968, 6.003, 12.11], [8.391, 1.663, 7.612], [4.488, 2.562, 10.403], [6.766, 9.087, 9.088], [2.854, 0.858, 6.285], [1.548, 0.157, 5.613], [4.211, 0.313, 5.569], [1.464, 0.782, 10.152], [0.017, 6.673, 10.08], [8.346, 2.316, 12.454], [6.103, 2.627, 10.372], [9.59, 7.202, 11.37], [3.244, 4.718, 13.679], [4.683, 4.481, 7.122], [7.928, 6.317, 15.13], [3.275, 0.85, 16.343], [1.414, 7.464, 10.357], [8.671, 2.825, 9.885], [3.076, 2.492, 6.36], [7.41, 1.878, 13.635], [5.403, 8.545, 13.867], [6.43, 4.784, 9.005], [0.081, 5.095, 10.366], [9.149, 4.119, 8.018], [7.23, 3.726, 10.013], [2.651, 0.53, 7.895], [2.837, 9.238, 11.537], [9.586, 7.378, 7.004], [9.504, 0.503, 5.579], [8.792, 3.213, 5.578], [6.974, 1.133, 5.389], [4.007, 1.112, 10.912], [6.045, 9.573, 6.734], [6.57, 9.384, 13.177], [5.433, 1.809, 7.276], [8.686, 4.574, 6.524], [2.348, 0.942, 12.802], [9.298, 8.722, 11.978], [3.977, 5.15, 12.301], [1.196, 0.878, 8.529], [0.075, 9.488, 12.451], [10.424, 8.464, 6.106], [8.382, 2.612, 21.968], [9.459, 6.05, 15.498], [1.477, 2.664, 22.004], [6.634, 4.639, 17.831], [10.21, 1.431, 23.796], [1.6, 6.818, 20.417], [5.155, 10.489, 21.097], [8.248, 7.944, 21.906], [6.409, 2.063, 16.17], [10.186, 3.587, 21.485], [8.292, 6.704, 20.344], [6.842, 9.401, 21.404], [6.71, 5.21, 25.185], [10.191, 7.004, 19.784], [4.961, 9.162, 25.549], [4.886, 3.006, 21.766], [4.961, 7.794, 24.079], [1.001, 4.481, 16.646], [3.205, 3.959, 23.599], [6.709, 6.678, 23.79], [10.213, 3.959, 23.602], [10.209, 5.208, 25.188], [3.207, 1.43, 23.794], [0.046, 9.728, 16.907], [4.957, 3.912, 25.549], [1.462, 9.158, 25.551], [3.468, 5.792, 20.888], [10.208, 6.678, 23.794], [1.927, 6.466, 18.409], [1.462, 3.912, 25.561], [1.459, 1.101, 25.611], [8.459, 1.105, 25.61], [1.119, 5.032, 21.161], [8.456, 6.356, 25.608], [6.716, 3.957, 23.602], [4.96, 1.103, 25.603], [4.996, 8.036, 21.889], [4.96, 2.544, 24.078], [6.717, 9.207, 23.596], [2.969, 3.928, 21.443], [1.459, 7.793, 24.076], [1.458, 6.355, 25.609], [8.46, 7.795, 24.077], [2.759, 8.159, 17.434], [2.995, 3.207, 19.533], [6.665, 8.109, 19.693], [10.214, 1.131, 17.616], [1.725, 8.134, 21.88], [10.21, 10.455, 25.182], [3.362, 9.398, 21.47], [2.733, 0.554, 20.659], [6.385, 5.704, 20.842], [3.211, 6.679, 23.794], [6.712, 10.458, 25.181], [10.212, 9.208, 23.595], [8.711, 4.959, 21.171], [6.838, 3.865, 21.473], [7.847, 0.092, 20.277], [1.459, 2.546, 24.085], [8.462, 2.548, 24.083], [3.209, 10.455, 25.181], [8.465, 3.913, 25.56], [9.078, 8.646, 17.59], [10.238, 2.562, 19.818], [3.208, 5.207, 25.186], [6.713, 1.429, 23.791], [3.147, 6.367, 16.071], [4.961, 6.355, 25.611], [8.463, 9.162, 25.552], [4.947, 6.887, 20.068], [3.209, 9.207, 23.594], [5.999, 2.688, 13.983], [5.121, 3.413, 16.982], [1.52, 9.621, 13.971], [7.824, 3.123, 17.309], [1.44, 9.548, 18.34], [1.45, 1.288, 19.158], [8.067, 8.657, 13.085], [6.708, 0.625, 17.54], [10.194, 6.451, 17.571], [1.292, 5.74, 14.763], [6.574, 3.098, 19.608], [3.065, 4.602, 17.574], [4.784, 8.296, 17.107], [5.101, 7.024, 15.317], [10.457, 2.459, 15.604], [7.856, 6.017, 13.471], [0.094, 0.211, 15.146], [9.712, 3.919, 12.01], [6.76, 5.351, 15.833], [4.709, 1.628, 19.736], [3.752, 2.442, 13.874], [8.208, 2.062, 15.061], [3.36, 8.216, 19.7], [8.397, 1.683, 18.95], [5.508, 5.563, 12.662], [4.944, 5.704, 18.41], [2.329, 2.031, 15.647], [3.434, 6.42, 11.476], [0.957, 7.912, 16.212], [8.082, 5.946, 18.387], [6.915, 8.927, 17.552]]}, "structure_after_r2SCAN": {"cell_angstrom": [10.5, 10.5, 31.0], "elements": "O Si Si Si O O O Si O O O O O O O Si O O Si Si O O Si O O Si O O Si O Si O Si O Si O O O Si O O O O O Si Si O O O Si O O O O Si O O Si O O O O O Si O Si O Si Si Si O O O O O Hf O Hf O O Hf Hf Hf Hf Hf O O O Hf O O O O Hf O Hf O O O O O O O O O O O O O Hf O Hf Hf O Hf Hf O O O O Hf Hf O O O Hf O O Hf O Hf Hf Hf O O O Hf O O O O Hf O O O Y O O Y O O Y Y O Y O Y Y O O Y O Y Y O O Y O O O O O O Y", "tags": "111010100110101011000100100011101000011111101111011010101000010100111010111121111111212121222221221212221222122122211111211122211122221122122121111111111111111111111111111111", "positions_angstrom": [[2.86, 10.142, 15.902], [7.17, 8.892, 10.595], [2.432, 7.743, 11.58], [6.634, 8.382, 7.646], [7.095, 0.438, 13.85], [3.826, 2.789, 8.961], [8.712, 9.386, 10.588], [9.465, 2.589, 8.414], [0.504, 2.255, 7.95], [7.437, 7.958, 15.571], [1.917, 7.56, 13.114], [0.215, 10.23, 7.908], [6.944, 7.311, 11.043], [9.564, 5.928, 6.227], [6.327, 9.81, 11.603], [0.152, 10.073, 6.272], [0.403, 4.092, 13.774], [7.691, 4.797, 11.229], [8.408, 1.641, 5.977], [4.251, 2.934, 7.422], [5.741, 6.997, 7.648], [4.772, 1.373, 15.454], [5.97, 5.375, 7.569], [7.142, 5.053, 6.505], [3.499, 1.417, 17.844], [5.689, 0.572, 6.239], [8.088, 7.968, 7.103], [10.138, 7.206, 8.537], [2.64, 0.399, 11.288], [4.015, 3.787, 11.443], [7.042, 6.082, 12.075], [8.391, 1.663, 7.612], [4.524, 2.625, 10.394], [6.766, 9.087, 9.088], [2.854, 0.858, 6.285], [1.548, 0.157, 5.613], [4.211, 0.313, 5.569], [1.494, 0.828, 10.143], [0.109, 6.699, 10.05], [8.502, 2.364, 12.385], [6.137, 2.67, 10.386], [9.719, 7.212, 11.368], [3.314, 4.818, 13.617], [4.683, 4.481, 7.122], [8.047, 6.532, 15.056], [3.388, 1.144, 16.265], [1.496, 7.515, 10.286], [8.688, 2.835, 9.875], [3.076, 2.492, 6.36], [7.558, 1.991, 13.583], [5.577, 8.677, 13.798], [6.43, 4.784, 9.005], [0.195, 5.121, 10.302], [9.149, 4.119, 8.018], [7.27, 3.758, 10.02], [2.651, 0.53, 7.895], [2.964, 9.301, 11.401], [9.586, 7.378, 7.004], [9.504, 0.503, 5.579], [8.792, 3.213, 5.578], [6.974, 1.133, 5.389], [4.04, 1.203, 10.957], [6.045, 9.573, 6.734], [6.775, 9.515, 13.164], [5.433, 1.809, 7.276], [8.686, 4.574, 6.524], [2.385, 0.967, 12.794], [9.454, 8.77, 11.897], [4.052, 5.253, 12.247], [1.196, 0.878, 8.529], [0.233, 9.562, 12.331], [10.424, 8.464, 6.106], [8.505, 3.036, 21.837], [9.592, 6.293, 15.398], [1.59, 3.075, 21.869], [6.756, 4.951, 17.814], [10.326, 1.86, 23.666], [1.72, 7.219, 20.296], [5.263, 10.887, 20.987], [8.36, 8.348, 21.775], [6.522, 2.407, 16.088], [10.305, 4.016, 21.364], [8.411, 7.119, 20.21], [6.949, 9.796, 21.287], [6.826, 5.639, 25.055], [10.315, 7.366, 19.66], [5.077, 9.591, 25.419], [5.007, 3.418, 21.648], [5.077, 8.223, 23.949], [1.149, 4.726, 16.562], [3.322, 4.389, 23.469], [6.826, 7.107, 23.66], [10.329, 4.388, 23.472], [10.325, 5.638, 25.058], [3.324, 1.86, 23.664], [0.1, 10.058, 16.894], [5.073, 4.342, 25.42], [1.578, 9.588, 25.421], [3.598, 6.184, 20.724], [10.325, 7.108, 23.664], [2.02, 6.81, 18.287], [1.578, 4.341, 25.432], [1.575, 1.531, 25.481], [8.576, 1.534, 25.48], [1.253, 5.445, 21.062], [8.572, 6.786, 25.478], [6.833, 4.387, 23.472], [5.077, 1.532, 25.473], [5.111, 8.428, 21.744], [5.076, 2.973, 23.948], [6.833, 9.636, 23.466], [3.088, 4.343, 21.33], [1.575, 8.223, 23.946], [1.575, 6.784, 25.479], [8.576, 8.225, 23.947], [2.868, 8.502, 17.334], [3.117, 3.58, 19.43], [6.785, 8.518, 19.551], [10.316, 1.475, 17.552], [1.836, 8.543, 21.751], [10.326, 10.885, 25.052], [3.48, 9.789, 21.348], [2.851, 0.942, 20.552], [6.497, 6.098, 20.662], [3.328, 7.108, 23.664], [6.828, 10.888, 25.051], [10.328, 9.637, 23.465], [8.818, 5.389, 21.079], [6.963, 4.29, 21.368], [7.975, 0.504, 20.217], [1.575, 2.976, 23.955], [8.578, 2.977, 23.953], [3.325, 10.884, 25.051], [8.581, 4.342, 25.43], [9.162, 8.934, 17.547], [10.355, 3.016, 19.677], [3.325, 5.637, 25.056], [6.829, 1.859, 23.661], [3.23, 6.683, 15.954], [5.078, 6.785, 25.482], [8.579, 9.591, 25.422], [5.068, 7.295, 19.904], [3.325, 9.636, 23.464], [6.121, 2.783, 13.832], [5.228, 3.729, 16.949], [1.519, 9.704, 14.024], [7.949, 3.465, 17.21], [1.546, 9.895, 18.248], [1.559, 1.693, 19.089], [8.256, 8.768, 13.03], [6.839, 0.978, 17.454], [10.308, 6.778, 17.462], [1.412, 5.901, 14.668], [6.7, 3.49, 19.506], [3.197, 4.937, 17.5], [4.9, 8.616, 17.039], [5.233, 7.243, 15.324], [10.56, 2.718, 15.542], [7.937, 6.153, 13.418], [0.156, 0.46, 15.094], [9.801, 4.028, 11.974], [6.874, 5.586, 15.763], [4.825, 2.018, 19.629], [3.836, 2.541, 13.744], [8.326, 2.349, 14.987], [3.462, 8.602, 19.561], [8.516, 2.066, 18.868], [5.587, 5.621, 12.598], [5.067, 6.096, 18.244], [2.43, 2.266, 15.516], [3.526, 6.518, 11.41], [1.038, 8.29, 16.09], [8.208, 6.279, 18.275], [7.021, 9.28, 17.406]]}, "run_times": ["melt and quench of 2 cells with the learned potential PET-MAD, 64 runs (174 atoms): 2,222 to 5,512 s each on 4 vCPUs (AMD EPYC, Intel Xeon).", "r²SCAN relaxation, 128 runs (174 atoms): 111 to 937 s each on 16 vCPUs (AMD EPYC, Intel Xeon).", "HSE06 single point, 4 runs (174 atoms): 446 to 554 s each on 16 vCPUs (AMD EPYC)."]}